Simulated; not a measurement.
{"formula": "MgPd5Au2", "space_group": "Pbam", "property": "relaxed structure and formation energy", "method": {"name": "r²SCAN", "program": "dft", "known_error": "On alloys and other crystals with few anions or none in our tests, it missed measured formation enthalpies by 0.05 eV per atom and volumes by 1.5% on average. Its competing phases and elements may have used any of our builds. Put on one zero, their energies agreed within 0.13 meV per atom in nine of ten, but about one magnetic run in fifty ended in another state."}, "notes": ["A learned potential took the relaxation's first steps, and DFT finished it. No distortion of lower symmetry was looked for, except any that an order of spins or orbitals brings, so the crystal may be unstable against one.", "The values with spin–orbit coupling rest on a further run, with no atom moved. All the others leave it out.", "The hull is built from a list of measured and predicted phases of these elements, in the same method. Most of those were relaxed by a learned potential and then loosely by DFT, which in a few left the potential's cell as it was.", "In our tests the cohesive energies of 22 transition metals missed by 0.4 eV per atom on average, and a compound carries its elements' errors in proportion.", "The states at the Fermi level are averaged over about 0.1 eV.", "A label such as Pd1 counts that element's sites, in the structure's order.", "The formation energy is relative to hcp Mg, fcc Pd (ferromagnetic in r²SCAN, unlike the real metal; the moments lower that metal by about 10 meV per Pd atom) and fcc Au.", "Our list of phases has no other structure of this formula, so none was compared."], "structure": {"cell": {"a": 5.59, "b": 11.194, "c": 4}, "sites": [["Mg", "2a", 0, 0, 0], ["Pd", "2c", 0, 0.5, 0], ["Pd", "4g", 0.0067, 0.2487, 0], ["Pd", "4h", 0.2433, 0.8766, 0.5], ["Au", "4h", 0.2444, 0.6256, 0.5]], "relaxed_in": "r²SCAN", "before_relaxation": {"source": "a calculated one from the Open Quantum Materials Database", "space_group": "Pbam", "cell": {"a": 5.646, "b": 11.299, "c": 4.011}, "sites": [["Mg", "2a", 0, 0, 0], ["Pd", "2c", 0, 0.5, 0], ["Pd", "4g", 0.0033, 0.2486, 0], ["Pd", "4h", 0.2458, 0.8762, 0.5], ["Au", "4h", 0.2472, 0.6252, 0.5]]}}, "values": {"formation_energy_eV_per_atom": -0.319, "energy_above_hull_meV_per_atom": 0, "cohesive_energy_eV_per_atom": 3.95, "band_gap_eV": 0.0, "states_at_fermi_level_per_eV_per_atom": 0.64, "unenhanced_sommerfeld_coefficient_mJ_per_K2_per_mol_of_atoms": 1.51, "density_g_per_cm3": 12.61, "volume_Å3_per_atom": 15.64, "magnetic_order": "none", "formation_energy_with_spin_orbit_eV_per_atom": -0.325, "band_gap_with_spin_orbit_eV": 0.0, "states_at_fermi_level_with_spin_orbit_per_eV_per_atom": 0.67, "dimensions_of_bonding": 3, "is_polar": false, "nearest_neighbours_Å": {"Mg–Pd": 2.78, "Pd–Au": 2.79}, "neighbours": {"Mg": "8 Pd (2 at 2.78 and 6 at 2.79 Å) and 4 Au at 2.83 Å [cuboctahedron]", "Pd1": "2 Mg at 2.79 Å, 4 Au at 2.80 Å and 6 Pd (2 at 2.81 and 4 at 2.82 Å) [cuboctahedron]", "Pd2": "1 Mg at 2.78 Å, 7 Pd (2 at 2.79, 3 at 2.81 and 2 at 2.83 Å) and 4 Au (2 at 2.80 and 2 at 2.82 Å) [cuboctahedron]", "Pd3": "2 Mg at 2.79 Å, 4 Au (2 at 2.79, 1 at 2.80 and 1 at 2.81 Å) and 6 Pd (2 at 2.81, 2 at 2.82 and 2 at 2.83 Å) [cuboctahedron]", "Au": "10 Pd at 2.79 to 2.82 Å and 2 Mg at 2.83 Å [cuboctahedron]"}, "shortest_distances_of_other_pairs_Å": {"Au–Au": 3.92}, "lowest_mixture_of_other_formulas": [{"formula": "MgPd6Au2", "space_group": "P4_2/mnm", "share_of_atoms": 0.75, "formation_energy_eV_per_atom": -0.287, "structure_is_from": "Alexandria"}, {"formula": "MgPd3Au2", "space_group": "Cmmm", "share_of_atoms": 0.25, "formation_energy_eV_per_atom": -0.414, "structure_is_by_analogy": true}], "energy_above_that_mixture_meV_per_atom": 0}, "notes_on_the_results": {"notes": ["The relaxed crystal is itself among the listed phases, one from OQMD.", "No lower state came from starting with parallel spins. The first, coarse run had moments, which died in the relaxation."]}, "run_times": {"relaxation_and_ground_state": ["The learned potential PET-MAD, first guess at the structure, which DFT may not use (16 atoms): 13 s on 4 vCPUs (AMD EPYC).", "r²SCAN single point, 2 runs (16 atoms): 18 s (140 k-points, light settings) and 32 s (32 k-points, spin-polarised) on 4 vCPUs (AMD EPYC).", "r²SCAN single point, 3 runs (16 atoms): from 11 s to 21 s (both of those: 140 k-points, spin-polarised, light settings) on 16 vCPUs, summing to 48 s.", "r²SCAN relaxation, 3 runs (16 atoms): from 24 s (378 k-points, 4 steps) to 31 s (168 k-points, spin-polarised, 6 steps) on 16 vCPUs (AMD EPYC), summing to 84 s.", "r²SCAN single point with band energies (16 atoms, 180 k-points, bands at 170 k-points): 21 s on 16 vCPUs (AMD EPYC).", "r²SCAN single point with density of states (16 atoms, 108 k-points, 864-point k-mesh for the density of states): 16 s on 16 vCPUs (AMD EPYC).", "r²SCAN+SOC single point with density of states (16 atoms, 108 k-points, 864-point k-mesh for the density of states): 79 s on 16 vCPUs (AMD EPYC).", "Together these used 70 vCPU-minutes."]}}